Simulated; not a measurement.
{"formula": "MnO", "space_group": "R-3m", "property": "relaxed structure and ground state", "method": {"name": "LDA", "program": "dft", "in_general": "The crystal is relaxed with density functional theory in a plane-wave PAW code, using LDA, the local density approximation, with spin. DFT starts from a learned potential's guess (PET-MAD or PET-OMat) where that lies near the starting structure, and from the starting structure too where the guess goes far. A few collinear magnetic orders are tried wherever a moment survives, and the relaxation keeps the starting symmetry unless such an order lowers it. All this is at 0 K, for perfectly ordered crystals, without zero-point energy, spin–orbit coupling, a Hubbard U or long-range dispersion forces.", "caveats": ["Its PAW files were made for PBE, and in tests two programs' LDA formation energies typically differed by 0.01 eV per atom, and by 0.02 in oxides."]}, "values": {"volume_Å3_per_atom": 9.9, "density_g_per_cm3": 5.95, "formation_energy_eV_per_atom": -1.19, "band_gap_eV": 0.58, "least_direct_gap_eV": 0.68, "magnetic_order": "antiferromagnetic", "net_spin_moment_μB_per_formula_unit": 0.0, "largest_atomic_spin_moment_μB": 3.84}, "structure": {"cell": {"a": 3.109, "c": 7.094}, "sites": [["Mn", "3a", 0, 0, 0], ["O", "3b", 0, 0, 0.5]], "relaxed_in": "LDA", "starting_structure": "a measured one from the Crystallography Open Database", "before_relaxation": {"space_group": "Fm-3m", "cell": {"a": 4.446}, "sites": [["Mn", "4a", 0, 0, 0], ["O", "4b", 0.5, 0.5, 0.5]]}}, "measured": ["Measured at an unlisted temperature, in space group Fm-3m: a = 4.446 Å (Zhang, Physics and Chemistry of Minerals, 1999; COD 9006658). The relaxed volume is 9.9% smaller. The relaxed crystal is less symmetric than the measured one: its cell's shape differs by strains of up to 4.7%."], "notes_on_the_results": {"notes": ["Relaxed MnO: space group R-3m, 2 atoms in the primitive cell, 9.90 Å³ per atom, 5.95 g/cm³", "The crystal began in space group Fm-3m with 2 atoms in the primitive cell, and lost some of that symmetry.", "Neighbours: Mn has 6 O at 2.15 Å [MnO₆ octahedron]. O has 6 Mn at 2.15 Å. The shortest Mn–Mn distance is 2.97 Å.", "Formation energy: −1.190 eV per atom, from α-Mn (space group I-43m) and O₂ molecules.", "Magnetism: antiferromagnetic, with no net moment. Spins are opposed in all of the Mn–Mn pairs at 2.97 Å and in none at 3.11 Å. The spins form alternating (001) layers, 2.4 Å apart. In the usual cubic axes of the undistorted crystal, they are (111) layers. The pairs that O bridges at over 140° are Mn–O–Mn at 4.30 Å (180°), all opposed. The moments within atomic spheres, whose radii are about 0.4 of each atom's shortest bond and so grow with it, are Mn ±3.84 μB.", "This is the lowest state found from seven collinear starts. On the structure relaxed from parallel spins, rougher runs with fewer k-points give the states these energies in meV per Mn, by the share of Mn–Mn pairs that are opposed: parallel, 0; this order (half at 2.98 Å and all at 4.22 Å), +17.1; 2/3 at 2.98 Å and none at 4.22 Å, +18.1; 1/3 at 2.98 Å and 1/3 at 4.22 Å, +52. With each relaxed and with the full k-points, this state lies 48 meV per Mn below parallel spins. The list leaves out further states, from +56 up. In the list, the states at 0, +18.1 and +52 are metals.", "This order ends lower than in the list, after a relaxation that strains the crystal by up to 4.1%.", "Band gap (LDA): 0.58 eV, indirect. The least direct gap is 0.68 eV. That is in the zone of the magnetic cell, which is twice as large as the crystal's primitive cell and folds its bands."]}, "run_times": {"this_calculation": ["LDA single point, 11 runs (spin-polarised): from 1 s (2 atoms, 432 k-points) to 18 s (8 atoms, 256 k-points, light settings) on 4 vCPUs (Intel Xeon), summing to 52 s.", "LDA relaxation, 4 runs (spin-polarised): from 13 s (4 atoms, 500 k-points, 8 steps) to 67 s (8 atoms, 486 k-points, 11 steps) on 4 vCPUs (Intel Xeon), summing to 2.6 min.", "LDA single point with band energies, 3 runs (4 atoms, 1,323 k-points, spin-polarised): from 3 s (bands at 27 k-points) to 6 s (bands at 302 k-points) on 4 vCPUs (Intel Xeon), summing to 12 s.", "Together these used 15 vCPU-minutes."]}}